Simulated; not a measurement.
{"title": "The residual resistivity of Al2Lu (C15) with a long-range order of 0.76", "composition, at.%": {"Lu": 33.3, "Al": 66.7}, "the perfect crystal": "Al2Lu (C15), Fd-3m (227)", "series": ["The residual resistivity of Al2Lu (C15) as it loses its order", "The residual resistivity of aluminides with a long-range order of about 0.75"], "method": "The Kubo–Greenwood formula, summed by our own script on the levels and velocities of plane-wave PAW DFT in VASP 6.6.1, in r²SCAN, PBEsol and LDA, all on structures that PBEsol relaxed at 400 eV on 2×2×2 k-points. Each method has one self-consistent run on each cell, on 8 other inequivalent k-points, at 400 eV, with a Gaussian smearing of 0.1 eV and the PBE PAW datasets Al and Lu_3. The runs have no spin, and no moments were tried. A periodic cell conducts perfectly by itself, so each one's conductivity, as a mean over directions, was summed with an added scattering rate η of 0.1 to 0.5 eV (a Lorentzian's half width), and fitted to 1/(ρ + aη) + cη. The result is the cells' mean ρ, and the extrapolation is our own. The atoms are at rest, so it leaves out phonons, as well as grain boundaries, surfaces, spin–orbit coupling and localisation beyond the cell.", "structures found by": "Three supercells of different shapes each had 68 Lu and 136 Al sites. In each, 11 random atoms of each element swapped places. The long-range order is 1 less the shares of each element's sites that hold the other, so that 0 is random. Each cell was shaken and relaxed on the learned potential PET-MAD, and PBEsol then relaxed its atoms and its cell. The disorder is frozen in, and wasn't annealed. We didn't calculate whether the crystal would hold so much, or would hold it in this form, so a real film may instead have other defects, clusters or a second phase.", "our tests": "We compared about 680 of our results with about 3 defects for each 100 sites, in PBEsol, with the dilute limit by another method and program, which they needn't match exactly. In hosts with ample carriers, about 530 defects with no spin gave a median of 0.99 times that limit, with four fifths between 0.78 and 1.22 times, and all between 0.3 and 2.5. Another 70 weak scatterers, whose limit is under 5 µΩ·cm, gave 0.8 to 2.3 times, and 34 that were run with spin 0.2 to 1.9. In semimetals and other hosts with few carriers, 46 gave 0.1 to 3.3 times. That leaves out the cases that we call unresolved and ten whose guests lay in another place, and no larger amount was compared. The functionals share these errors, so their spread is no bound on them.", "lab check": "This method narrowly passed its lab check on crystals. r²SCAN (or PBEsol, for three with moments) was off by a factor of 1.32 on average, where our limit for passing is 1.35, against the measured residual resistivities of 21 crystals with 2 to 26% of vacancies or solutes. It gave 0.6 to 1.3 times the measured value, but 3.5 times for one nitride whose perfect crystal is unstable. It put in the right order all ten pairs that differ only in amount, and whose measured values differ by over 20%. None had interstitials or exchanged atoms, and none was of NiAl, TiN, Ru, Mo, Rh or Ir.", "results": {"r²SCAN": {"the residual resistivity, in µΩ·cm": 116, "the same from each cell alone, µΩ·cm": [116, 116, 115], "the same from η of 0.2 to 0.6 eV, µΩ·cm": 117, "the same for the perfect crystal, which should give zero, µΩ·cm": 5.0, "states at the Fermi level, per eV and atom": 0.5, "the perfect crystal's states there": 0.58, "energy over the perfect crystal, eV per atom": 0.165}, "PBEsol": {"the residual resistivity, in µΩ·cm": 115, "the same from each cell alone, µΩ·cm": [115, 114, 116], "the same from η of 0.2 to 0.6 eV, µΩ·cm": 116, "the same for the perfect crystal, which should give zero, µΩ·cm": 5.8, "states at the Fermi level, per eV and atom": 0.55, "the perfect crystal's states there": 0.66, "energy over the perfect crystal, eV per atom": 0.146}, "LDA": {"the residual resistivity, in µΩ·cm": 117, "the same from each cell alone, µΩ·cm": [116, 115, 118], "the same from η of 0.2 to 0.6 eV, µΩ·cm": 118, "the same for the perfect crystal, which should give zero, µΩ·cm": 6.1, "states at the Fermi level, per eV and atom": 0.56, "the perfect crystal's states there": 0.68, "energy over the perfect crystal, eV per atom": 0.147}}, "the methods' range, as % of their mean": 2, "each element's rough share of the states at the Fermi level within the atoms' spheres, in r²SCAN, %": {"Lu": 81, "Al": 19}, "the relaxed cells, in PBEsol": {"density, g/cm³": 6.49, "the perfect crystal's density, g/cm³": 6.68, "swelling over the perfect crystal with as many sites, % by volume (unsure by 0.5 points or more)": 3.0, "the largest principal strain of any cell against the perfect crystal, at equal volumes, % (unsure by up to 2 points)": 0.9, "rms move of the atoms from their sites, Å": 0.17, "shortest and typical distance from an atom of the first element to the nearest of the second, Å": {"Lu–Lu": [2.8, 3.29], "Lu–Al": [2.75, 3.09], "Al–Al": [2.56, 2.68]}}, "the first cell": {"vectors, Å": [[3.94, -11.675, 7.771], [-11.669, -7.721, -3.868], [7.801, -7.758, -15.465]], "atoms, Å": [["Al", 4.78, -10.8, -10.46], ["Al", 2.96, -10.59, -12.49], ["Al", 2.9, -12.61, -10.61], ["Al", 4.77, -12.63, -12.54], ["Al", 5.64, -9.52, -13.61], ["Al", -2.91, -14.46, -14.48], ["Al", -4.9, -14.28, -16.48], ["Al", 4.84, -14.59, -6.77], ["Al", 2.89, -14.59, -8.67], ["Al", 2.94, -16.54, -6.76], ["Al", 4.84, -16.54, -8.69], ["Al", 5.64, -13.6, -9.54], ["Al", -2.91, -18.38, -10.54], ["Al", 6.83, -10.67, -8.61], ["Al", 6.78, -12.61, -6.78], ["Al", -2.91, -20.25, -12.49], ["Al", 1.01, -14.54, -10.63], ["Al", -0.96, -14.52, -12.5], ["Al", -0.95, -16.49, -10.64], ["Al", 0.99, -16.46, -12.56], ["Al", 4.95, -18.41, -2.84], ["Al", 2.98, -18.46, -4.81], ["Al", -0.95, -8.63, -10.64], ["Al", 1.01, -8.65, -12.53], ["Al", 6.71, -14.6, -4.88], ["Al", 6.82, -16.5, -2.85], ["Al", 8.72, -16.46, -4.85], ["Al", 1.07, -18.47, -6.74], ["Al", -0.89, -18.39, -8.7], ["Al", -0.77, -20.32, -6.67], ["Al", 1.04, -20.31, -8.69], ["Al", 1.05, -10.73, -6.64], ["Al", -0.92, -12.63, -6.65], ["Al", 1.04, -12.67, -8.63], ["Al", 4.85, -6.77, -6.72], ["Al", 2.9, -6.78, -8.64], ["Al", 2.9, -8.72, -6.71], ["Al", 4.81, -8.76, -8.56], ["Al", -2.95, -10.64, -10.64], ["Al", -0.87, -22.35, -4.75], ["Al", -4.82, -12.64, -10.58], ["Al", -2.89, -12.64, -12.5], ["Al", -4.11, -19.49, -7.91], ["Al", 1.07, -14.59, -2.91], ["Al", -0.87, -14.56, -4.82], ["Al", -0.82, -16.55, -2.88], ["Al", 1.03, -16.55, -4.86], ["Al", 0.1, -15.67, -7.62], ["Al", 5.04, -10.75, -2.95], ["Al", 2.93, -10.71, -4.78], ["Al", 2.94, -12.61, -2.87], ["Al", 4.82, -12.67, -4.87], ["Al", 6.0, -9.97, -5.71], ["Al", -2.86, -14.53, -6.66], ["Al", -4.77, -14.53, -8.61], ["Al", -4.69, -16.51, -6.73], ["Al", -2.79, -16.45, -8.63], ["Al", 4.95, -14.58, 1.0], ["Al", 2.99, -14.55, -0.93], ["Al", 3.01, -16.49, 0.96], ["Al", 4.94, -16.53, -0.88], ["Al", 3.83, -15.53, -4.0], ["Al", -2.77, -18.45, -2.83], ["Al", -4.72, -18.46, -4.79], ["Al", -4.76, -20.41, -2.85], ["Al", -2.71, -20.34, -4.62], ["Al", 0.95, -6.78, -2.97], ["Al", -0.94, -6.74, -4.88], ["Al", -1.03, -8.71, -2.92], ["Al", 0.93, -8.74, -4.84], ["Al", -6.75, -10.71, -6.82], ["Al", -8.72, -10.74, -8.68], ["Al", 3.01, -5.02, -2.89], ["Al", -6.76, -12.63, -8.69], ["Al", -2.89, -6.72, -6.79], ["Al", -0.86, -18.46, -0.93], ["Al", -4.87, -8.72, -6.78], ["Al", -2.92, -8.65, -8.69], ["Al", -1.79, -13.58, -1.93], ["Al", -1.11, -10.78, -0.99], ["Al", -0.88, -12.59, 1.05], ["Al", 0.9, -12.78, -0.97], ["Al", 1.88, -9.56, -2.28], ["Al", -6.43, -14.69, -2.94], ["Al", 3.49, -8.92, 1.22], ["Al", -6.5, -16.53, -4.79], ["Al", -2.91, -10.63, -2.92], ["Al", -4.87, -10.68, -4.87], ["Al", -4.76, -12.56, -2.91], ["Al", -2.88, -12.57, -4.78], ["Al", 1.05, -14.57, 4.84], ["Al", -0.84, -14.57, 2.88], ["Al", -4.77, -4.9, -3.03], ["Al", -2.85, -4.78, -4.91], ["Al", -6.66, -18.47, 0.97], ["Al", 3.04, -10.79, 2.92], ["Al", 2.95, -12.62, 4.81], ["Al", 4.97, -12.66, 2.91], ["Al", -2.79, -14.6, 1.06], ["Al", -4.65, -14.58, -0.92], ["Al", -4.68, -16.58, 1.01], ["Al", -2.77, -16.51, -0.9], ["Al", -3.01, -6.78, 1.0], ["Al", -4.88, -6.78, -0.93], ["Al", 2.94, -16.47, -14.46], ["Al", -2.97, -8.72, -0.96], ["Al", -3.92, -7.71, -3.87], ["Al", 1.24, -3.0, 0.86], ["Al", -1.07, -4.89, 1.02], ["Al", 0.98, -4.95, -0.97], ["Al", -9.85, -9.54, -5.94], ["Al", -6.77, -6.75, -2.91], ["Al", -4.75, -18.43, 2.94], ["Al", -8.69, -8.63, -2.91], ["Al", -6.76, -8.7, -4.82], ["Al", 4.84, -18.44, -10.61], ["Al", 2.94, -18.4, -12.54], ["Al", 2.92, -20.33, -10.63], ["Al", -2.89, -12.61, 2.92], ["Al", 8.4, -14.38, -10.54], ["Al", 6.68, -14.55, -12.57], ["Al", 6.78, -16.61, -10.62], ["Al", 1.01, -18.36, -14.46], ["Al", -8.7, -10.56, -0.99], ["Al", -1.11, -20.15, -14.53], ["Al", 6.08, -21.44, -9.86], ["Al", 8.7, -18.31, -6.76], ["Al", 6.79, -18.45, -8.65], ["Al", 6.87, -20.28, -6.64], ["Al", 8.7, -20.33, -8.68], ["Al", 1.0, -22.24, -10.62], ["Al", -0.95, -24.21, -10.63], ["Al", -6.66, -16.51, 2.93], ["Al", 0.96, -10.58, -14.33], ["Al", 2.83, -22.26, -8.62], ["Al", -1.01, -12.55, -14.44], ["Lu", 0.01, -15.45, -15.42], ["Lu", 1.99, -13.51, -13.48], ["Lu", 3.91, -11.47, -15.4], ["Lu", 6.64, -8.67, -10.67], ["Lu", -3.11, -16.52, -16.58], ["Lu", 0.02, -19.31, -11.56], ["Lu", 1.96, -17.41, -9.63], ["Lu", 3.89, -15.5, -11.5], ["Lu", 7.5, -11.67, -11.53], ["Lu", -2.0, -17.4, -13.48], ["Lu", 0.04, -23.21, -7.7], ["Lu", 2.05, -21.35, -5.71], ["Lu", 3.98, -19.5, -7.77], ["Lu", 5.77, -17.43, -5.78], ["Lu", -2.92, -22.11, -6.76], ["Lu", 7.65, -15.45, -7.78], ["Lu", -2.01, -21.19, -9.65], ["Lu", -3.94, -15.57, -11.38], ["Lu", -1.84, -13.69, -9.56], ["Lu", -0.93, -10.65, -8.67], ["Lu", 0.02, -11.66, -11.55], ["Lu", 2.07, -9.67, -9.63], ["Lu", 3.81, -7.64, -11.62], ["Lu", -5.86, -13.52, -13.42], ["Lu", -1.89, -17.52, -5.9], ["Lu", 1.97, -13.69, -5.75], ["Lu", 3.95, -11.7, -7.64], ["Lu", 0.11, -19.34, -3.84], ["Lu", 2.11, -17.36, -1.98], ["Lu", 5.79, -13.61, -2.02], ["Lu", -3.87, -11.65, -7.67], ["Lu", -2.03, -9.59, -5.68], ["Lu", 0.0, -7.68, -7.72], ["Lu", 2.0, -5.86, -5.75], ["Lu", 3.86, -3.89, -7.71], ["Lu", -5.82, -9.72, -9.63], ["Lu", -3.57, -15.49, -3.78], ["Lu", 1.17, -10.48, 0.6], ["Lu", 0.04, -11.63, -3.73], ["Lu", 2.87, -7.12, -0.82], ["Lu", 4.09, -7.98, -3.91], ["Lu", -5.76, -13.6, -5.77], ["Lu", -3.83, -19.55, 0.14], ["Lu", -1.81, -17.53, 1.98], ["Lu", 0.05, -15.55, -0.03], ["Lu", 2.04, -13.58, 1.94], ["Lu", 4.07, -11.68, -0.11], ["Lu", -5.51, -17.55, -1.83], ["Lu", -7.77, -11.51, -4.03], ["Lu", -5.74, -9.63, -2.01], ["Lu", -2.06, -5.85, -2.02], ["Lu", -0.92, -2.8, -0.83], ["Lu", 0.07, -3.87, -3.88], ["Lu", -7.5, -15.65, 0.03], ["Lu", -5.65, -13.6, 1.97], ["Lu", -3.8, -11.68, -0.03], ["Lu", -1.98, -9.73, 1.96], ["Lu", 1.1, -8.63, 2.92], ["Lu", -0.23, -7.7, -0.11], ["Lu", 1.77, -5.67, 2.02], ["Lu", -6.81, -12.68, -0.96], ["Lu", -3.77, -15.44, 3.91], ["Lu", -0.08, -11.71, 3.95], ["Lu", 9.72, -17.61, -9.63], ["Lu", -0.96, -22.32, -12.74], ["Lu", -7.68, -19.3, 3.82], ["Lu", -1.93, -13.51, -17.45], ["Lu", 1.07, -12.4, -16.47]]}, "run_times": ["relaxations with the learned potential PET-MAD, and not DFT, 4 runs (204 atoms): 35 to 49 s each on 4 vCPUs (AMD EPYC, Intel Xeon).", "PBEsol relaxation, in VASP, 4 runs (204 atoms): 754 to 5,411 s each on 32 vCPUs (AMD EPYC, Intel Xeon).", "r²SCAN single point with optical matrix elements, in VASP, 6 runs (204 atoms): 1,765 to 5,808 s each on 32 vCPUs (AMD EPYC, Intel Xeon).", "PBEsol single point with optical matrix elements, in VASP, 6 runs (204 atoms): 1,550 to 2,248 s each on 32 vCPUs (AMD EPYC, Intel Xeon).", "LDA single point with optical matrix elements, in VASP, 6 runs (204 atoms): 1,062 to 3,250 s each on 32 vCPUs (AMD EPYC)."]}